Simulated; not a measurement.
{"formula": "Ag2InAlO4", "space_group": "P-3m1", "property": "point defect", "of": {"defect": "Al on In's site"}, "method": {"name": "HSE06 supercell at one k-point, with the atoms held where r²SCAN left them after a search in PBEsol, and corrected for its size", "program": "VASP 6.6.1, with our DFT code for the band gap and the permittivities, and pydefect 0.10.1 for the correction"}, "notes": ["Charges from +2 to −2 were calculated, in a supercell of 96 atoms whose images lie 10.6 Å apart. There, at one mean-value k-point, away from Γ, VASP relaxed 15 defect structures with PBEsol, and then, with r²SCAN, the best at each charge that the defect held. A relaxation stops, often at its first step in the second functional, once it is predicted to gain under 4 meV more in the first or 8 meV in the second, and that gain is counted. One that runs out of steps may have up to 50 meV left. The size correction (after Kumagai and Oba) uses a static permittivity of 7.8 to 10.8 by axis.", "VASP then ran HSE06 on one of the defect's structures and on the perfect cell, with the atoms held. Those are the states that were stable in r²SCAN or might become so, and the hybrid hasn't tested any other charge. The valence-band top is the perfect cell's highest level, moved by r²SCAN's step from its k-point to the true top, and the gap of 2.0 eV is HSE06's by our DFT code.", "An electron that might trap itself beside it wasn't sought. Only the nearest neighbours are listed, so longer bonds may be left out.", "The remaining notes are on the crystal's structure and ground state.", "r²SCAN puts Cu's and Ag's filled d levels too high, so such a compound's gap is typically 0.8 to 1.5 eV too narrow, and can close."], "values": {"host_band_gap_eV": 2.04, "stable_charges": [0], "transition_levels": []}, "structure": {"cell": {"a": 3.071, "c": 12.557}, "sites": [["Ag", "2d", "1/3", "2/3", 0.2604], ["In", "1a", 0, 0, 0], ["Al", "1b", 0, 0, 0.5], ["O", "2d", "1/3", "2/3", 0.094], ["O", "2d", "1/3", "2/3", 0.4279]], "relaxed_in": "r²SCAN", "starting_structure": "a calculated one from the Open Quantum Materials Database"}, "ground_state": {"method": "r²SCAN", "program": "our DFT code", "energy_above_hull_meV_per_atom": 96, "magnetic_order": "none"}, "notes_on_the_results": {"notes": ["The defect is neutral at every Fermi level, with no level found in the gap. No positive state was found to be stable in the gap. No negative state was found to be stable in the gap.", "Counting from the valence-band top, the study from r²SCAN's energies, in the same gap, has no level in the gap.", "At a charge of 0, it has 6 O at 1.92 Å, where In had 6 O at 2.13 Å."], "on_the_method": {"known_error": "This sort of defect wasn't checked systematically, but donors' levels deeper than 0.1 eV were 0.3 eV from measured ones on average, and anion vacancies' 0.5 eV."}}, "run_times": {"this_property": ["Our DFT code, r²SCAN single point (8 atoms, 144 k-points): 8 s on 4 vCPUs (Intel Xeon).", "Our DFT code, HSE06 single point with band energies (8 atoms, 225 k-points, bands at 2 k-points): 27 s on 16 vCPUs (AMD EPYC).", "Our DFT code, r²SCAN single point with band energies (8 atoms, 225 k-points, bands at 4 k-points): 9 s on 4 vCPUs (Intel Xeon).", "Our DFT code, r²SCAN DFPT Γ-point phonons, permittivity and Born charges with their ground state (8 atoms, 225 k-points, further k-points of its own for the field's response): 31 s on 16 vCPUs (AMD EPYC).", "pydefect, finite-size charge corrections, 12 runs: 2 to 3 s each on 4 vCPUs (AMD EPYC), summing to 34 s.", "Its runs, timed or not, include those on the perfect crystal, and the semilocal search for the defect's structures."]}}